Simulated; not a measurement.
{"formula": "AgBiPdSe3", "space_group": "P2_12_12_1", "property": "relaxed structure and formation energy", "method": {"name": "r²SCAN+rVV10", "program": "dft"}, "notes": ["The values with spin–orbit coupling rest on a further run, with no atom moved. All the others leave it out. In our tests on four compounds of Pb, formation energies lay 0.12 eV per atom below measured enthalpies on average without the coupling, and 0.03 below with it.", "The hull is built from a list of measured and predicted phases of these elements, in the same method. Most of those were relaxed by a learned potential and then loosely by DFT, which in a few left the potential's cell as it was.", "In our tests the cohesive energies of 22 transition metals missed by 0.4 eV per atom on average, and a compound carries its elements' errors in proportion.", "Without spin–orbit coupling, which lowers free atoms of Tl, Pb, Bi and Po, the cohesive energy is too high.", "A label such as Se1 counts that element's sites, in the structure's order.", "Our list of phases has no other structure of this formula, so none was compared.", "r²SCAN+rVV10 puts Cu's and Ag's filled d levels too high, so such a compound's gap is typically 0.6 to 1.1 eV too narrow, and can close.", "With spin–orbit coupling a gap in r²SCAN+rVV10 is usually too narrow, so it needn't be nearer the real one than the gap without."], "caution": "Some of these results are doubtful; see the notes after them.", "values": {"formation_energy_eV_per_atom": -0.321, "energy_above_hull_meV_per_atom": 31, "cohesive_energy_eV_per_atom": 3.37, "band_gap_eV": 0.67, "gap_is_direct": false, "least_direct_gap_eV": 0.72, "density_g_per_cm3": 7.77, "volume_Å3_per_atom": 23.52, "magnetic_order": "none", "formation_energy_with_spin_orbit_eV_per_atom": -0.283, "band_gap_with_spin_orbit_eV": 0.56, "least_direct_gap_with_spin_orbit_eV": 0.6, "dimensions_of_bonding": 3, "is_polar": false, "nearest_neighbours_Å": {"Pd–Se": 2.44, "Ag–Se": 2.6, "Bi–Se": 2.76}, "neighbours": {"Ag": "4 Se at 2.60 to 2.72 Å and 2 Ag at 2.97 Å [AgSe₄, with angles of 89 to 138°]", "Bi": "6 Se at 2.76 to 3.36 Å and 2 Pd at 3.12 and 3.53 Å [1 more Se at 3.84 Å]", "Pd": "4 Se at 2.44 to 2.50 Å and 2 Bi at 3.12 and 3.53 Å [PdSe₄ square, angles 86 to 93°]", "Se1": "1 Pd at 2.50 Å, 1 Ag at 2.72 Å and 3 Bi (1 at 2.76, 1 at 3.14 and 1 at 3.36 Å)", "Se2": "2 Pd at 2.47 and 2.49 Å, 1 Ag at 2.67 Å and 1 Bi at 2.85 Å", "Se3": "1 Pd at 2.44 Å, 2 Ag at 2.60 and 2.63 Å and 2 Bi at 2.81 and 3.36 Å"}, "lowest_mixture_of_other_formulas": [{"formula": "Ag2Pd3Se4", "space_group": "P2_1/c", "share_of_atoms": 0.5, "formation_energy_eV_per_atom": -0.315, "structure_is_from": "our own calculations"}, {"formula": "Bi2Se3", "space_group": "R-3m", "share_of_atoms": 0.278, "formation_energy_eV_per_atom": -0.439, "structure_is_from": "the Materials Project"}, {"formula": "AgBiSe2", "space_group": "R-3m", "share_of_atoms": 0.222, "formation_energy_eV_per_atom": -0.33, "structure_is_from": "the Materials Project"}], "energy_above_that_mixture_meV_per_atom": 31}, "structure": {"cell": {"a": 4.619, "b": 8.409, "c": 14.531}, "sites": [["Ag", "4a", 0.0409, 0.1836, 0.4483], ["Bi", "4a", 0.1005, 0.1765, 0.126], ["Pd", "4a", 0.0147, 0.595, 0.7432], ["Se", "4a", 0.187, 0.0982, 0.9165], ["Se", "4a", 0.2558, 0.3386, 0.7114], ["Se", "4a", 0.1799, 0.5606, 0.9012]], "relaxed_in": "r²SCAN+rVV10", "before_relaxation": {"source": "a calculated one from the Open Quantum Materials Database", "space_group": "P2_12_12_1", "cell": {"a": 5.095, "b": 8.437, "c": 14.056}, "sites": [["Ag", "4a", 0.049, 0.1003, 0.4498], ["Bi", "4a", 0.0831, 0.131, 0.1388], ["Pd", "4a", 0.0187, 0.637, 0.7453], ["Se", "4a", 0.195, 0.1575, 0.9142], ["Se", "4a", 0.2296, 0.3807, 0.7051], ["Se", "4a", 0.2453, 0.6246, 0.8999]]}}, "notes_on_the_results": {"notes": ["DFT reaches this structure both by itself and after a learned potential has taken the relaxation's first steps. No distortion of lower symmetry was looked for, except any that an order of spins or orbitals brings, so the crystal may be unstable against one.", "With a gap as narrow as this crystal's, r²SCAN+rVV10 can put the wrong valley lowest, as it does in Ge.", "The crystal's relaxation moved far from the starting structure.", "Through its 4 Se, Ag shares an edge with 1 Bi, and corners with 2 Ag (Ag–Se–Ag 69°), 6 Bi and 5 Pd. Through its 6 Se, Bi shares edges with 1 Ag, 4 Bi and 2 Pd, and corners with 6 Ag and 3 Pd. Through its 4 Se, Pd shares edges with 2 Bi, and corners with 5 Ag, 3 Bi and 2 Pd (Pd–Se–Pd 116°).", "The formation energy is relative to fcc Ag, rhombohedral Bi, fcc Pd (ferromagnetic in r²SCAN+rVV10, unlike the real metal; the moments lower that metal by about 10 meV per Pd atom) and trigonal Se.", "No moments survive from a start with parallel spins.", "The band gap is indirect, from the zone-boundary point k = (0.5, 0.5, 0) to a point near k = (0.36, 0, 0). The least direct gap lies at a point near k = (0.38, 0, 0). Here k is in the reciprocal axes of the conventional cell.", "Spin–orbit coupling changes the gap by at most a third, and on average narrows the direct gaps by under a third of the least one, so the bands are taken not to be inverted by it. Its band edges weren't searched for again with spin–orbit coupling, so its gap with that may be too wide."], "on_the_method": {"known_error": "On compounds with a large volume per atom in our tests, it missed measured formation enthalpies by 0.06 eV per atom and volumes by 1.7% on average. Its competing phases and elements may have used any of our builds. Put on one zero, their energies agreed within 0.13 meV per atom in nine of ten, but about one magnetic run in fifty ended in another state."}}, "run_times": {"relaxation_and_ground_state": ["The learned potential PET-MAD, first guess at the structure, which DFT may not use (24 atoms): 13 s on 4 vCPUs (AMD EPYC).", "r²SCAN+rVV10 single point, 2 runs (24 atoms): 41 s (30 k-points) and 62 s (16 k-points, spin-polarised) on 4 vCPUs.", "r²SCAN+rVV10 single point, 4 runs (24 atoms): from 24 s (24 k-points, spin-polarised) to 27 s (96 k-points) on 16 vCPUs (AMD EPYC), summing to 1.7 min.", "r²SCAN+rVV10 relaxation, 3 runs (24 atoms): from 12 s (16 k-points, 2 steps) to 63 s (30 k-points, 11 steps) on 16 vCPUs (AMD EPYC), summing to 2.0 min.", "r²SCAN+rVV10 single point with band energies, 3 runs (24 atoms, 48 k-points): from 21 s (bands at 7 k-points) to 41 s (bands at 80 k-points) on 16 vCPUs (AMD EPYC), summing to 95 s.", "r²SCAN+rVV10+SOC single point with band energies (24 atoms, 30 k-points, bands at 16 k-points): 87 s on 16 vCPUs (AMD EPYC).", "Together these used 1.9 vCPU-hours."]}}